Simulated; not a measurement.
{"formula": "Mg3CdO4", "space_group": "Pmn2_1", "property": "Seebeck coefficient against doping and temperature", "of": {"carriers": "holes"}, "method": {"name": "Boltzmann equation at a constant relaxation time, on r²SCAN's bands with spin–orbit coupling", "program": "The DFT code and BoltzTraP2 26.3.1", "known_error": "In our only tests with gaps over 1 eV in r²SCAN, on three oxides and TiCoSb, whose gaps reach 2.2 eV, it fell short of all 14 measured coefficients, typically by a third."}, "notes": ["BoltzTraP2 interpolated the bands from 213 k-points that symmetry leaves distinct, and misses further points near the edges by about 2 meV.", "Each mass is that of one parabolic band with as many holes and the same conductivity or Seebeck coefficient.", "The values without an axis are for grains of all orientations side by side.", "While one sign of carrier conducts, the coefficient depends on how the relaxation time changes with energy, and not on its length. The second set of values has scattering in proportion to the density of states, which in doped crystals missed measurements by more, nearly always falling short, and sometimes had the wrong sign.", "Doping only moves the Fermi level in the static crystal's bands, which is crude at 10²¹ per cm³. Phonon drag and polarons are left out, and whether the crystal can be so doped or so heated isn't calculated.", "The remaining notes are on the crystal's structure and ground state.", "The gap in r²SCAN is typically 20 to 30% too narrow, by our tests."], "caution": "Some of these results are doubtful; see the notes after them.", "structure": {"cell": {"a": 6.705, "b": 5.798, "c": 5.269}, "sites": [["Mg", "2a", 0, 0.1748, 0], ["Mg", "4b", 0.2488, 0.6642, 0.0006], ["Cd", "2a", 0, 0.8355, 0.5057], ["O", "2a", 0, 0.1978, 0.6256], ["O", "2a", 0, 0.8402, 0.0797], ["O", "4b", 0.2311, 0.3457, 0.127]], "relaxed_in": "r²SCAN", "starting_structure": "a calculated one from the Alexandria database"}, "values": {"net_doping_per_cm3": [1e+18, 1e+19, 1e+20, 1e+21], "seebeck_coefficient_microvolt_per_K": {"300 K": [737, 539, 342, 157], "600 K": [816, 618, 420, 225], "900 K": [859, 661, 462, 265]}, "seebeck_coefficient_with_scattering_by_density_of_states_microvolt_per_K": {"300 K": [675, 477, 280, 98], "600 K": [762, 564, 366, 172], "900 K": [814, 616, 418, 222]}, "seebeck_coefficient_by_axis_microvolt_per_K": {"a": {"300 K": [786, 588, 391, 209], "600 K": [878, 680, 482, 286], "900 K": [910, 712, 513, 315]}, "b": {"300 K": [699, 501, 303, 116], "600 K": [816, 617, 420, 235], "900 K": [903, 705, 508, 317]}, "c": {"300 K": [734, 536, 339, 152], "600 K": [801, 603, 405, 208], "900 K": [836, 638, 440, 241]}}, "conductivity_over_relaxation_time_1e18_per_ohm_m_s": {"300 K": [0.01, 0.1, 1.0, 9.3], "600 K": [0.0068, 0.068, 0.67, 6.2], "900 K": [0.0047, 0.047, 0.47, 4.5]}, "conductivity_over_relaxation_time_by_axis_1e18_per_ohm_m_s": {"a": {"300 K": [0.0036, 0.036, 0.36, 3.8], "600 K": [0.0037, 0.037, 0.37, 3.7], "900 K": [0.0034, 0.034, 0.34, 3.4]}, "b": {"300 K": [0.0025, 0.025, 0.25, 1.8], "600 K": [0.0013, 0.013, 0.13, 1.2], "900 K": [0.001, 0.01, 0.1, 0.99]}, "c": {"300 K": [0.025, 0.25, 2.5, 22], "600 K": [0.015, 0.15, 1.5, 14], "900 K": [0.0098, 0.098, 0.97, 9.0]}}, "fermi_level_below_the_valence_band_top_eV": {"300 K": [-0.16, -0.1, -0.04, 0.03], "600 K": [-0.39, -0.27, -0.15, -0.02], "900 K": [-0.64, -0.46, -0.28, -0.09]}, "conductivity_mass_in_electron_masses": {"300 K": [2.7, 2.7, 2.7, 3.0], "600 K": [4.2, 4.2, 4.2, 4.5], "900 K": [5.9, 6.0, 6.0, 6.3]}, "seebeck_mass_in_electron_masses": {"300 K": [6.6, 6.6, 6.6, 6.5], "600 K": [6.1, 6.1, 6.1, 5.9], "900 K": [5.6, 5.6, 5.6, 5.5]}, "highest_power_factor_over_relaxation_time_1e10_W_per_m_K2_s": {"300 K": 23, "600 K": 31, "900 K": 31}, "doping_at_that_power_factor_per_cm3": {"300 K": 9e+20, "600 K": 1e+21, "900 K": 1e+21}, "seebeck_coefficient_at_that_power_factor_microvolt_per_K": {"300 K": 165, "600 K": 225, "900 K": 265}, "gap_of_these_bands_eV": 2.77}, "ground_state": {"method": "r²SCAN", "program": "dft", "energy_above_hull_meV_per_atom": 106, "magnetic_order": "none"}, "notes_on_the_results": {"notes": ["The bands have a gap of 2.77 eV, against a gap of 2.77 eV without spin–orbit coupling.", "Within 0.3 eV of their top, the valence bands have maxima at the zone-boundary point k = (0.5, 0, 0.5) (one valley, shared by 2 bands), at Γ (one valley, 0.08 eV lower), at Γ (one valley, shared by 2 bands, 0.11 eV lower), at the zone-boundary point k = (0, 0, 0.5) (one valley, shared by 2 bands, 0.17 eV lower) and further off at other points. Here k is in the reciprocal axes of the conventional cell. Valleys with a barrier of under 15 meV between them count as one.", "The highest power factor is sought among the dopings of 10¹⁷ to 10²¹ per cm³ that give the coefficient the carriers' own sign, and leave the Fermi level within 0.5 eV of the gap. At 600 and 900 K it is still rising at one of those limits.", "The remaining notes are on the crystal's structure and ground state.", "Another structure of this formula, one built by analogy with a form of Ca₃CdO₄, in space group Cmmm, lies 29 meV per atom below the crystal."]}, "run_times": {"this_property": ["r²SCAN+SOC single point with band energies, 3 runs (16 atoms, 48 k-points): from 24 s (bands at 45 k-points) to 43 s (bands at 141 k-points) on 16 vCPUs (AMD EPYC), summing to 97 s.", "BoltzTraP2, band interpolation and Boltzmann transport (16 atoms, 34 bands, 213 irreducible k-points): 10 s on 4 vCPUs (AMD EPYC).", "BoltzTraP2, band interpolation and search for valleys (16 atoms, 34 bands, 213 irreducible k-points): 4 s on 4 vCPUs (AMD EPYC).", "Together these used 27 vCPU-minutes."]}}